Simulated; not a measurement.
{"material": "GaN with Lu on 16.7% of the cation sites, as a (0001) film at +3% biaxial strain", "series": ["GaN with 8 X on cation sites, in a cell of 48 formula units, as a film at +3% strain: the element X changes", "GaN with n Lu on cation sites, in a cell of 48 formula units, as a film at +3% strain: the number n changes", "GaN with 8 Lu on cation sites, in a cell of 48 formula units, as a film: the strain changes"], "method": "Plane-wave PAW DFT in our DFT code, with static nuclei, in a neutral periodic cell of 48 formula units, Ga40Lu8N48. Structures were searched with the learned potential PET-MAD, which also proposed the steps, and relaxed on r²SCAN+rVV10's forces at the k-point (¼, ¼, ¼). Values in r²SCAN, PBEsol and LDA are each relaxed again in that functional, on its own lattice, and HSE06's are single points on the r²SCAN+rVV10 structures. Energies, gaps and charges are taken on four k-points that include Γ, after a search for lower electronic states, which also tries spin in the main method, and in the others if the gap is narrow. A gap is between the last filled and the first empty level there, a defect's included. The smooth cutoff is centred at 570 eV, or 510 eV in HSE06. The film is a bulk cell with no surfaces, whose plane is held at this strain from the same composition's stress-free wurtzite phase (positive is tensile). Its height is free. The cations are in one fixed quasi-random arrangement. Coordinations are Hoppe's effective ones, with their weighted bond lengths. The dopants' and vacancies' sites aren't searched again in the reversed state, so it can differ in energy. Uniform reversal is a climbing elastic band on which the columns of atoms along c are held in step. The atoms are otherwise free. A barrier is its top over the starting state. That top wasn't tested for a second unstable direction, so a lower way may lie beside it. The polarisation is half the charge that a reversal moves along c, by Berry phases. Those phases, and the images' and the reversed state's energies, are at (¼, ¼, ¼). The steepest slope is the field along c at which the band's own path would run downhill throughout. Nothing is relaxed in a field, so it only estimates the intrinsic coercive field. Real films switch by nuclei and moving walls, at lower fields. The free path holds no atoms, and its barrier depends on the cell's size. It was searched with PET-MAD, on which its way between the saddles rests. The other methods have only the saddle that is highest in the main one.", "known_errors": ["The checks against measurements give mean differences, for r²SCAN+rVV10 unless another method is named. Our marks were set beforehand. A value's is in brackets, and changes between compositions or stresses have to be within 50% of their size, with 80% going the right way.", "The polarisation, against the remanent one of AlScN, AlBN, AlYN, AlGdN, GaScN and ZnMgO films: 7% off on 15 values (mark 10%); the changes are 37% off; 6 of 6 go the right way. This met our marks.", "The steepest slope of a uniform reversal's energy against its polarisation, in stress-free cells, against alloy films' coercive fields: 4.0 times as large on 9 values (mark 50%). This missed our marks. In clamped AlScN it's 6 times. Films switch by nuclei and moving walls.", "That slope's relative changes, against those of coercive fields: the changes are 39% off; 12 of 14 go the right way. This met our marks.", "Barriers have no measured values. Other dopants weren't checked, nor the effects of vacancies.", "VASP's r²SCAN+rVV10 differs by 1% on 6 barriers (of 228 meV per formula unit on average).", "In undoped crystals, on 24 barriers (of 409 meV per formula unit on average), the differences from the RPA are 3% for r²SCAN+rVV10, 4% for r²SCAN, 8% for PBEsol, 4% for LDA and 2% for HSE06.", "The free path is searched twice, the second time harder, and the lower sound one is kept. ", "Our DFT code warns that the Berry phases' mesh is coarse, but 2×2×4 k-points changed 7 polarisations by 0.2% at most.", "Another quasi-random arrangement of the dopants changed 12 uniform barriers by 4% on average, and 19 meV per formula unit at most."], "starting_state": {"r²SCAN+rVV10": {"a_A": 3.363, "c_A": 5.106, "c_over_a": 1.518, "mean_u": 0.3919, "least_and_most_buckling_of_a_column_A": [0.29, 0.62], "volume_per_cation_site_A3": 25.01, "by_element": {"Ga": {"coordination": 4.0, "bond_A": 1.982, "bader_charge_e": 1.63}, "Lu": {"coordination": 4.0, "bond_A": 2.19, "bader_charge_e": 1.98}, "N": {"coordination": 3.8, "bond_A": 2.002, "bader_charge_e": -1.69}}, "mean_stress_in_the_plane_GPa": 9.5}, "gap_eV": {"r²SCAN+rVV10": 1.94, "HSE06": 2.78}}, "uniform_reversal": {"by the layered hexagonal structure": {"motion": "Each buckled layer flattens, and buckles the other way.", "barrier_meV_per_formula_unit": {"r²SCAN+rVV10": 315.7, "r²SCAN": 321.5, "PBEsol": 296.3, "LDA": 307.3, "HSE06": 332.5}, "polarisation_uC_per_cm2": {"r²SCAN+rVV10": 109.9, "r²SCAN": 110.0, "PBEsol": 110.0, "LDA": 111.8}, "steepest_slope_as_a_field_there_and_back_MV_per_cm": {"r²SCAN+rVV10": [26.7, 26.9], "r²SCAN": [27.1, 27.2], "PBEsol": [24.9, 25.1], "LDA": [26.2, 26.3]}, "reversed_state's_energy_meV_per_formula_unit": {"r²SCAN+rVV10": 0.1, "r²SCAN": 0.1, "PBEsol": 0.1, "LDA": 0.3}, "r²SCAN+rVV10": {"anions'_mean_travel_against_the_cations_A": 1.103, "effective_charge_of_an_anion_over_that_travel_e": -3.11, "images": {"charge_switched_uC_per_cm2": [0.0, 6.9, 18.3, 35.5, 58.7, 84.5, 110.2, 135.5, 161.2, 184.2, 201.4, 212.9, 219.8], "energy_meV_per_formula_unit": [0.0, 12.8, 52.0, 119.3, 212.2, 288.6, 316.0, 289.3, 213.5, 120.6, 52.7, 13.3, 0.1], "largest_force_left_eV_per_A": 0.03}}, "top": {"r²SCAN+rVV10": {"a_A": 3.363, "c_A": 4.769, "c_over_a": 1.418, "mean_u": 0.5002, "least_and_most_buckling_of_a_column_A": [-0.01, 0.0], "volume_per_cation_site_A3": 23.36, "by_element": {"Ga": {"coordination": 3.4, "bond_A": 1.929, "bader_charge_e": 1.68}, "Lu": {"coordination": 4.5, "bond_A": 2.177, "bader_charge_e": 1.96}, "N": {"coordination": 3.3, "bond_A": 1.954, "bader_charge_e": -1.72}}, "mean_stress_in_the_plane_GPa": -4.7}, "gap_eV": {"r²SCAN+rVV10": 1.69, "HSE06": 2.51}}}}, "lowest_free_path_found": {"search": "PET-MAD relaxed 10 paths, towards 1 reversed state. The one that was kept, by its r²SCAN+rVV10 top, began as the route by the layered hexagonal structure, taken as a moving front. It has 19 high summits in PET-MAD, of which r²SCAN+rVV10 refined 1.", "barrier_meV_per_formula_unit": {"r²SCAN+rVV10": 80.5, "r²SCAN": 77.1, "PBEsol": 75.3, "LDA": 80.3, "HSE06": 76.0}, "r²SCAN+rVV10": {"barrier_eV_per_cell": 3.86, "barrier_over_the_lowest_uniform_one": 0.25, "columns_at_the_top": {"under a fifth of the way": 19, "on their way": 1, "over four fifths of the way": 4}}, "top": {"r²SCAN+rVV10": {"a_A": 3.363, "c_A": 5.149, "c_over_a": 1.531, "mean_u": 0.4327, "least_and_most_buckling_of_a_column_A": [-0.59, 0.63], "volume_per_cation_site_A3": 25.22, "by_element": {"Ga": {"coordination": 3.9, "bond_A": 1.976, "bader_charge_e": 1.64}, "Lu": {"coordination": 4.1, "bond_A": 2.188, "bader_charge_e": 1.98}, "N": {"coordination": 3.8, "bond_A": 1.996, "bader_charge_e": -1.7}}, "mean_stress_in_the_plane_GPa": 8.1}, "gap_eV": {"r²SCAN+rVV10": 1.8, "HSE06": 2.63}}}, "changes": {"from": "GaN with Lu on 16.7% of the cation sites, as a (0001) film at 0% biaxial strain", "the barrier to uniform reversal by the layered hexagonal structure, in meV per formula unit": {"r²SCAN+rVV10": -139.6, "r²SCAN": -129.0, "PBEsol": -135.0, "LDA": -145.3, "HSE06": -130.0, "methods_agree_on_the_sign": "yes"}, "the barrier on the lowest free path found, in meV per formula unit": {"r²SCAN+rVV10": -21.2, "r²SCAN": -19.2, "PBEsol": -19.9, "LDA": -21.4, "HSE06": -18.0, "methods_agree_on_the_sign": "yes"}, "the polarisation that reverses by the layered hexagonal structure, in μC/cm²": {"r²SCAN+rVV10": -13.3, "r²SCAN": -12.8, "PBEsol": -13.2, "LDA": -13.8, "methods_agree_on_the_sign": "yes"}}, "r²SCAN+rVV10_structure_at_the_top_by_the_layered_hexagonal_structure": {"cell_A": [[10.089, 0.0, 0.0], [0.0, 11.65, 0.0], [0.0, 0.0, 9.539]], "fractional_positions": {"Ga": "0.0022 0.0016 0.9706; 0.1637 0.2478 0.9696; 0.9990 0.1634 0.2210; 0.1647 0.4103 0.2207; 0.9927 0.0001 0.4749; 0.1568 0.2475 0.4756; 0.9954 0.1677 0.7250; 0.1586 0.4099 0.7229; 0.0053 0.5014 0.9715; 0.1618 0.7557 0.9691; 0.0068 0.6731 0.2211; 0.1623 0.9240 0.2204; 0.9954 0.5013 0.4747; 0.1586 0.7531 0.4751; 0.9970 0.6666 0.7249; 0.1580 0.9221 0.7241; 0.3280 0.0007 0.9706; 0.4982 0.2486 0.9722; 0.3287 0.1698 0.2199; 0.4973 0.4028 0.2224; 0.5051 0.2454 0.4758; 0.3290 0.1633 0.7264; 0.3301 0.4938 0.9707; 0.4995 0.7512 0.9694; 0.4978 0.9272 0.2224; 0.5056 0.7529 0.4766; 0.5046 0.9207 0.7226; 0.8348 0.2545 0.9708; 0.6671 0.1629 0.2246; 0.6740 0.9980 0.4739; 0.8328 0.2486 0.4755; 0.6712 0.1634 0.7222; 0.8389 0.4200 0.7252; 0.6674 0.5009 0.9745; 0.8410 0.7473 0.9737; 0.8401 0.9191 0.2221; 0.6712 0.4995 0.4736; 0.8372 0.7509 0.4730; 0.6774 0.6725 0.7251; 0.8377 0.9153 0.7240", "Lu": "0.3312 0.0023 0.4745; 0.5084 0.4096 0.7273; 0.3289 0.6669 0.2176; 0.3287 0.4900 0.4705; 0.3309 0.6716 0.7253; 0.6690 0.0002 0.9725; 0.8379 0.4146 0.2222; 0.6678 0.6712 0.2227", "N": "0.0004 0.0039 0.2194; 0.1605 0.2467 0.2140; 0.9965 0.1630 0.4797; 0.1428 0.4062 0.4725; 0.9955 0.0044 0.7264; 0.1633 0.2454 0.7314; 0.9955 0.1674 0.9666; 0.1661 0.4134 0.9715; 0.0186 0.5123 0.2186; 0.1570 0.7649 0.2124; 0.0004 0.6641 0.4795; 0.1481 0.9129 0.4736; 0.0015 0.5006 0.7277; 0.1498 0.7611 0.7320; 0.0021 0.6648 0.9666; 0.1658 0.9212 0.9711; 0.3299 0.0052 0.2256; 0.4997 0.2404 0.2209; 0.3298 0.1857 0.4721; 0.5190 0.4074 0.4801; 0.3296 0.9976 0.7196; 0.5000 0.2280 0.7267; 0.3315 0.1659 0.9742; 0.4976 0.4157 0.9686; 0.3334 0.4795 0.2281; 0.4967 0.7699 0.2198; 0.3313 0.6790 0.4731; 0.5160 0.9141 0.4798; 0.3199 0.4898 0.7139; 0.5181 0.7574 0.7264; 0.3315 0.6623 0.9713; 0.4839 0.9131 0.9654; 0.6688 0.9990 0.2200; 0.8336 0.2346 0.2307; 0.6685 0.1621 0.4745; 0.8333 0.4170 0.4717; 0.6742 0.9996 0.7266; 0.8315 0.2545 0.7160; 0.6691 0.1826 0.9727; 0.8382 0.4190 0.9757; 0.6491 0.4906 0.2134; 0.8504 0.7580 0.2319; 0.6688 0.6644 0.4720; 0.8338 0.9158 0.4715; 0.6852 0.5112 0.7345; 0.8378 0.7533 0.7150; 0.6701 0.6702 0.9754; 0.8500 0.9076 0.9749"}}, "run_times": ["one route's r²SCAN+rVV10 relaxations and elastic bands in our DFT code, with starts and steps from PET-MAD (96 atoms): 1,477 s on 8 vCPUs (Intel Xeon).", "a search for paths with PET-MAD, and its r²SCAN+rVV10 saddles in our DFT code, 2 runs (96 atoms): 2,100 to 5,184 s each on 16 vCPUs (AMD EPYC).", "r²SCAN+rVV10 single points in our DFT code, with a search for lower electronic states and Bader charges (96 atoms): 1,624 s on 8 vCPUs (Intel Xeon).", "the phases, bands and saddle relaxed again in r²SCAN, in our DFT code, with steps from PET-MAD (96 atoms): 1,968 s on 8 vCPUs (Intel Xeon).", "r²SCAN single points in our DFT code, with a search for lower electronic states (96 atoms): 248 s on 8 vCPUs (Intel Xeon).", "the phases, bands and saddle relaxed again in PBEsol, in our DFT code, with steps from PET-MAD (96 atoms): 903 s on 8 vCPUs (Intel Xeon).", "PBEsol single points in our DFT code, with a search for lower electronic states (96 atoms): 400 s on 8 vCPUs (Intel Xeon).", "the phases, bands and saddle relaxed again in LDA, in our DFT code, with steps from PET-MAD (96 atoms): 391 s on 8 vCPUs (AMD EPYC).", "LDA single points in our DFT code, with a search for lower electronic states (96 atoms): 115 s on 8 vCPUs (Intel Xeon).", "HSE06 single points in our DFT code, with a search for lower electronic states (96 atoms): 34 s on one H100.", "r²SCAN+rVV10 single points in our DFT code, with a search for lower electronic states and Berry phases (96 atoms): 366 s on 8 vCPUs (Intel Xeon).", "r²SCAN single points in our DFT code, with a search for lower electronic states and Berry phases (96 atoms): 338 s on 8 vCPUs (Intel Xeon).", "PBEsol single points in our DFT code, with a search for lower electronic states and Berry phases (96 atoms): 777 s on 8 vCPUs (Intel Xeon).", "LDA single points in our DFT code, with a search for lower electronic states and Berry phases (96 atoms): 626 s on 8 vCPUs (Intel Xeon)."]}